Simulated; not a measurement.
{"material": "amorphous SiO₂/largely crystalline HfO₂ with an oxide layer of Th", "family": "dipole layers between amorphous silica and largely crystalline hafnia", "design": {"dopant": "Th", "codopant": null, "share": 50}, "added_cations_1e14_per_cm2": {"Th": 7.26}, "method": "Learned potentials made this structure. NEP89 quenched the two films, and PET-MAD relaxed them, and then, with every mass set to 25 u, melted the middle of the stack at 5000 K, held it at 3200 K for 4.5 ps, cooled it to 1400 K in 9 ps and then to 100 K, and relaxed it. r²SCAN at 500 eV (PAW, Γ point, dipole correction) then relaxed it for up to 12 steps, towards 0.12 eV/Å. Atoms tagged 0 stayed where the potentials put them, and those tagged 2 moved as one body. The undoped stacks' and crystalline oxides' values were calculated beforehand in the DFT code, with the same PAW files. A threshold shift is the vacuum step of a blank, which is the same stack with a layer of HfO₂, less this stack's.", "check_against_measurements": "This method missed its check: for six elements, differences between mean shifts were 0.32 V off, where 0.25 was allowed and predicting no change gives 0.44. That supports a large change's direction, and not its size. The other quantities are unchecked. No measured shift was compared for Th.", "limits": "There is no silicon channel, gate metal or fixed charge, and the layer was put at the interface by hand. The potentials have no explicit long-range electrostatics. PET-MAD's energies favour large dipoles more than r²SCAN's do, so it probably exaggerates differences between layers. The slab's free faces can set its gap. The melt's height is fixed by an assumed volume for each oxide, which the added thickness mostly repeats.", "note": "This is one small glass. Its step scatters from glass to glass by 0.6 to 1.2 V, depending on the layer, so only the mean of many is a prediction. A state's shares are as the DFT code divides it among the atoms, and another division would give other shares.", "zero_of_the_shifts": "The blank only adds HfO₂ to HfO₂, which should shift nothing, yet its vacuum step lies 0.26 ± 0.05 V from that of the stack with no layer, for an unknown cause. So the zero of these shifts is unsure by about that much, and those from the blank were mostly more negative than the measured ones.", "threshold_shift_of_all_cells_V": {"mean": -0.469, "standard_error": 0.066, "cells": 127, "mean_from_the_stack_with_no_layer": -0.197}, "r2SCAN": {"vacuum_step_hafnia_less_silica_eV": 1.293, "slab_gap_eV": 2.927, "highest_filled_state_shares": {"O": 0.95, "Si": 0.0, "Hf": 0.05, "Th": 0.0}, "lowest_empty_state_shares": {"O": 0.67, "Si": 0.28, "Hf": 0.0, "Th": 0.05}, "threshold_shift_V": -2.177, "largest_force_left_eV_per_angstrom": 0.549, "dopants": {"Th": {"effective_coordination_number": 5.34, "oxygen_bond_angstrom": 2.32, "share_of_its_oxygens_on_Si": 0.44, "share_of_its_oxygens_on_Hf": 0.59}}, "Si_O_Si_bridges": 40, "oxygens_on_one_Si": 15, "O_O_bonds": 0}, "structure_from_the_learned_potentials": {"cell_angstrom": [10.5, 10.5, 30.0], "elements": "O Si O O O O Si O O O Si O O Si O O Si Si Si O O Si O O O Si Si O Si O O O Si O O Si Si O O Si O Si O Si O O O O Si Si O O Si O O Si O O Si O O O O O O O Si O O O Si O O O Hf O O O O O Hf O O Hf O O Hf O O O Hf O O O Hf O O O Hf O Hf O O O O O O O O O O O Hf O O Hf Hf Hf O O Hf O O Hf Hf Hf Hf Hf Hf Hf O O O Hf Hf Hf O O O O O O Hf O O Th O Th O Th O O O O Th O O O O Th O O Th Th O Th O O", "tags": "010010001011001101110100101100110100100110001000000100100001011101101111112212221112112212212112212111222112122222112122222121222111111121111212111111111111111111111111", "positions_angstrom": [[7.891, 5.193, 6.563], [9.228, 1.994, 10.744], [6.822, 0.282, 8.293], [1.609, 0.13, 8.244], [1.868, 1.382, 10.522], [0.536, 1.276, 6.122], [8.693, 3.921, 7.228], [8.406, 7.182, 8.265], [7.061, 8.06, 13.782], [0.491, 7.145, 8.157], [9.002, 4.872, 10.272], [7.769, 1.788, 10.091], [2.058, 3.404, 5.613], [9.74, 7.282, 9.203], [10.131, 5.987, 10.131], [6.934, 8.52, 10.022], [4.563, 2.6, 8.502], [4.004, 8.961, 11.02], [10.447, 6.497, 14.119], [3.938, 5.235, 10.291], [5.439, 8.671, 7.996], [2.421, 0.733, 11.915], [3.94, 5.146, 5.475], [1.858, 6.798, 5.884], [3.147, 3.965, 12.404], [4.308, 0.776, 6.173], [7.054, 6.964, 9.606], [2.658, 9.627, 11.594], [6.03, 9.64, 9.147], [7.02, 7.79, 6.09], [4.897, 10.094, 10.181], [10.408, 1.65, 15.287], [7.302, 1.797, 8.559], [9.546, 8.548, 10.119], [4.41, 7.724, 5.729], [0.564, 7.515, 6.561], [5.778, 9.027, 13.356], [9.622, 7.086, 5.933], [4.414, 2.258, 5.425], [4.166, 3.857, 11.154], [9.316, 1.058, 12.006], [1.221, 1.483, 9.046], [6.127, 2.892, 8.6], [3.434, 6.524, 6.211], [4.983, 8.297, 12.118], [3.928, 3.719, 7.547], [5.436, 10.142, 5.816], [4.317, 1.161, 7.765], [8.194, 6.815, 6.684], [3.628, 3.622, 5.958], [8.135, 2.38, 7.275], [4.671, 9.42, 14.419], [0.884, 2.815, 6.543], [3.536, 6.479, 7.82], [10.152, 1.679, 9.446], [1.424, 10.497, 6.622], [8.848, 4.271, 8.788], [2.868, 0.084, 5.885], [5.616, 8.594, 6.38], [9.276, 3.614, 11.257], [0.703, 9.109, 6.303], [6.663, 10.287, 12.759], [5.62, 3.565, 11.797], [10.048, 4.027, 16.527], [10.112, 3.799, 6.454], [3.936, 2.73, 9.966], [4.173, 6.424, 9.275], [1.507, 2.741, 8.059], [5.798, 6.322, 8.929], [7.399, 3.021, 14.337], [0.569, 0.389, 14.431], [3.672, 7.776, 9.987], [0.566, 5.006, 13.712], [4.084, 3.477, 17.887], [10.12, 0.579, 23.046], [8.372, 9.963, 22.759], [4.441, 2.721, 15.015], [6.62, 9.641, 24.571], [8.371, 7.239, 22.567], [8.368, 1.99, 22.56], [3.966, 1.72, 16.818], [9.063, 6.01, 14.922], [8.15, 5.569, 18.252], [4.869, 8.493, 24.148], [10.336, 5.877, 21.041], [1.649, 10.087, 15.274], [1.368, 8.495, 24.152], [1.368, 4.716, 22.762], [6.61, 0.931, 20.959], [4.869, 9.964, 22.756], [8.369, 3.24, 24.146], [5.958, 1.431, 16.84], [8.37, 4.714, 22.759], [1.58, 6.067, 18.722], [8.502, 5.755, 20.227], [3.12, 1.948, 24.515], [3.124, 7.199, 24.524], [4.713, 5.797, 18.82], [6.619, 5.828, 23.05], [6.61, 6.17, 20.86], [6.036, 10.126, 17.922], [3.042, 8.274, 20.453], [4.867, 4.716, 22.76], [6.616, 7.2, 24.519], [6.618, 1.948, 24.513], [4.464, 0.9, 18.883], [7.794, 10.147, 18.865], [4.865, 7.24, 22.564], [6.384, 3.034, 19.507], [4.867, 1.99, 22.56], [10.116, 1.947, 24.518], [1.369, 9.965, 22.759], [3.119, 0.579, 23.044], [1.366, 7.242, 22.569], [3.807, 10.145, 17.042], [0.477, 2.429, 17.365], [8.371, 8.492, 24.15], [7.44, 7.416, 15.696], [3.118, 9.641, 24.572], [1.366, 1.992, 22.562], [4.868, 3.24, 24.145], [10.121, 9.639, 24.575], [10.116, 7.197, 24.528], [1.2, 7.309, 20.398], [10.119, 5.83, 23.053], [1.478, 1.915, 20.417], [1.367, 3.243, 24.148], [6.621, 0.577, 23.044], [3.118, 5.831, 23.052], [2.97, 4.67, 19.217], [3.214, 3.182, 20.56], [2.996, 0.627, 20.877], [5.022, 8.806, 19.158], [8.312, 1.93, 20.191], [4.783, 7.167, 20.344], [4.941, 2.009, 20.45], [6.618, 4.389, 24.573], [1.195, 3.421, 18.984], [6.298, 8.705, 16.59], [1.528, 0.862, 18.541], [9.759, 7.42, 19.254], [10.118, 4.388, 24.575], [2.939, 9.77, 19.084], [3.117, 4.389, 24.575], [7.719, 5.896, 10.596], [8.877, 9.248, 12.301], [0.929, 7.052, 15.29], [2.812, 4.337, 14.567], [10.042, 7.436, 12.899], [10.28, 6.3, 17.301], [3.844, 1.266, 12.404], [0.828, 9.266, 20.072], [1.31, 0.975, 13.079], [9.075, 8.115, 16.718], [5.726, 1.932, 13.324], [2.172, 2.726, 16.239], [3.556, 6.163, 15.227], [10.109, 1.099, 20.832], [9.37, 1.646, 18.317], [6.228, 4.356, 17.646], [9.817, 9.932, 14.07], [6.469, 5.756, 16.046], [9.381, 3.544, 14.406], [3.003, 8.402, 15.764], [8.787, 3.802, 20.239], [9.917, 9.694, 18.462], [1.799, 8.583, 17.748], [3.11, 5.884, 20.892]]}, "structure_after_r2SCAN": {"cell_angstrom": [10.5, 10.5, 30.0], "elements": "O Si O O O O Si O O O Si O O Si O O Si Si Si O O Si O O O Si Si O Si O O O Si O O Si Si O O Si O Si O Si O O O O Si Si O O Si O O Si O O Si O O O O O O O Si O O O Si O O O Hf O O O O O Hf O O Hf O O Hf O O O Hf O O O Hf O O O Hf O Hf O O O O O O O O O O O Hf O O Hf Hf Hf O O Hf O O Hf Hf Hf Hf Hf Hf Hf O O O Hf Hf Hf O O O O O O Hf O O Th O Th O Th O O O O Th O O O O Th O O Th Th O Th O O", "tags": "010010001011001101110100101100110100100110001000000100100001011101101111112212221112112212212112212111222112122222112122222121222111111121111212111111111111111111111111", "positions_angstrom": [[7.891, 5.193, 6.563], [9.198, 2.036, 10.792], [6.822, 0.282, 8.293], [1.609, 0.13, 8.244], [1.986, 1.36, 10.464], [0.536, 1.276, 6.122], [8.693, 3.921, 7.228], [8.406, 7.182, 8.265], [7.203, 7.926, 13.529], [0.491, 7.145, 8.157], [8.974, 4.904, 10.266], [7.79, 1.737, 10.079], [2.058, 3.404, 5.613], [9.74, 7.282, 9.203], [10.123, 5.991, 10.114], [6.965, 8.539, 9.992], [4.563, 2.6, 8.502], [4.018, 8.922, 10.985], [10.516, 6.235, 13.679], [4.102, 5.2, 10.296], [5.439, 8.671, 7.996], [2.57, 0.759, 11.879], [3.94, 5.146, 5.475], [1.858, 6.798, 5.884], [3.241, 3.943, 12.397], [4.308, 0.776, 6.173], [7.04, 6.982, 9.593], [2.711, 9.621, 11.598], [6.03, 9.64, 9.147], [7.02, 7.79, 6.09], [4.872, 10.079, 10.142], [10.52, 1.365, 15.153], [7.302, 1.797, 8.559], [9.574, 8.604, 10.028], [4.41, 7.724, 5.729], [0.564, 7.515, 6.561], [5.889, 8.891, 13.237], [9.622, 7.086, 5.933], [4.414, 2.258, 5.425], [4.304, 3.815, 11.205], [9.24, 1.278, 12.177], [1.221, 1.483, 9.046], [6.127, 2.892, 8.6], [3.434, 6.524, 6.211], [5.08, 8.206, 11.967], [3.928, 3.719, 7.547], [5.436, 10.142, 5.816], [4.317, 1.161, 7.765], [8.194, 6.815, 6.684], [3.628, 3.622, 5.958], [8.135, 2.38, 7.275], [4.776, 9.12, 14.319], [0.884, 2.815, 6.543], [3.536, 6.479, 7.82], [10.182, 1.682, 9.546], [1.424, 10.497, 6.622], [8.848, 4.271, 8.788], [2.868, 0.084, 5.885], [5.616, 8.594, 6.38], [9.21, 3.654, 11.247], [0.703, 9.109, 6.303], [6.717, 10.212, 12.707], [5.759, 3.482, 11.814], [11.045, 3.936, 15.906], [10.112, 3.799, 6.454], [3.995, 2.728, 9.98], [4.192, 6.399, 9.276], [1.507, 2.741, 8.059], [5.816, 6.355, 8.854], [7.625, 3.005, 14.483], [0.784, 0.219, 14.27], [3.632, 7.748, 9.954], [0.56, 4.786, 13.114], [4.269, 3.134, 17.641], [10.428, 0.317, 22.671], [8.681, 9.701, 22.384], [4.731, 2.914, 15.024], [6.929, 9.379, 24.196], [8.68, 6.977, 22.192], [8.676, 1.728, 22.185], [4.176, 1.365, 16.602], [9.261, 5.71, 14.649], [8.485, 5.257, 17.744], [5.178, 8.232, 23.773], [10.601, 5.594, 20.656], [1.938, 9.873, 14.918], [1.677, 8.233, 23.777], [1.677, 4.455, 22.387], [6.892, 0.727, 20.587], [5.178, 9.702, 22.382], [8.677, 2.978, 23.771], [6.009, 0.843, 16.076], [8.678, 4.452, 22.384], [1.851, 5.812, 18.425], [8.793, 5.479, 19.776], [3.429, 1.686, 24.14], [3.432, 6.937, 24.149], [5.0, 5.531, 18.449], [6.928, 5.566, 22.676], [6.926, 5.876, 20.466], [6.292, 9.815, 17.6], [3.325, 7.906, 19.955], [5.176, 4.454, 22.385], [6.925, 6.938, 24.144], [6.927, 1.686, 24.138], [4.819, 0.654, 18.512], [8.057, 10.094, 18.461], [5.174, 6.979, 22.189], [6.685, 2.754, 18.985], [5.176, 1.728, 22.184], [10.424, 1.685, 24.143], [1.677, 9.703, 22.384], [3.427, 0.317, 22.67], [1.674, 6.981, 22.194], [3.949, 9.711, 16.901], [0.817, 2.196, 17.053], [8.679, 8.231, 23.775], [7.716, 7.156, 15.389], [3.426, 9.379, 24.197], [1.674, 1.73, 22.187], [5.176, 2.978, 23.77], [10.43, 9.378, 24.2], [10.425, 6.936, 24.153], [1.442, 7.054, 20.05], [10.427, 5.568, 22.678], [1.772, 1.692, 20.088], [1.676, 2.981, 23.773], [6.93, 0.315, 22.669], [3.426, 5.569, 22.677], [3.246, 4.436, 18.913], [3.507, 2.922, 20.256], [3.307, 0.358, 20.487], [5.444, 8.561, 18.954], [8.593, 1.679, 19.784], [5.121, 6.878, 19.999], [5.276, 1.828, 20.058], [6.927, 4.127, 24.198], [1.485, 3.194, 18.686], [6.59, 8.39, 16.321], [1.837, 0.656, 18.194], [10.013, 7.199, 18.91], [10.427, 4.126, 24.2], [3.176, 9.538, 18.84], [3.426, 4.127, 24.2], [7.696, 5.92, 10.582], [8.895, 9.188, 12.205], [1.154, 6.783, 14.687], [2.758, 4.093, 14.598], [9.896, 7.251, 12.602], [10.654, 6.133, 16.912], [3.975, 1.242, 12.453], [1.187, 9.048, 19.713], [1.37, 1.054, 12.953], [9.375, 7.91, 16.368], [5.917, 1.898, 13.487], [2.456, 2.058, 15.8], [3.488, 5.708, 15.753], [10.403, 0.835, 20.418], [9.672, 1.501, 17.912], [6.363, 4.177, 17.134], [10.075, 9.745, 13.819], [6.566, 5.621, 15.592], [9.642, 3.24, 14.022], [3.105, 8.068, 15.546], [9.06, 3.542, 19.848], [10.188, 9.456, 18.13], [1.707, 8.257, 17.305], [3.446, 5.598, 20.56]]}, "run_times": ["melt and quench of 2 cells with the learned potential PET-MAD, 64 runs (168 atoms): 2,776 to 5,001 s each on 4 vCPUs (AMD EPYC, Intel Xeon).", "r²SCAN relaxation, 127 runs (168 atoms): 162 to 802 s each on 16 vCPUs (AMD EPYC, Intel Xeon).", "HSE06 single point, 4 runs (168 atoms): 509 to 933 s each on 16 vCPUs (AMD EPYC, Intel Xeon)."]}